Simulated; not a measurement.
{"formula": "Sn3GeSe4", "space_group": "Pm", "property": "point defect", "of": {"defect": "F on Se's site", "site": ["Se", "1a", 0.8991, 0, 0.7574]}, "method": {"name": "HSE06 supercell at one k-point, with the atoms held where r²SCAN+rVV10 left them after a search in PBEsol, and corrected for its size", "program": "VASP 6.6.1, with our DFT code for the band gap and the permittivities, and pydefect 0.10.1 for the correction"}, "notes": ["Charges from +3 to −1 were calculated, in a supercell of 48 atoms whose images lie 10.0 Å apart. There, at one mean-value k-point, away from Γ, VASP relaxed 18 defect structures with PBEsol, and then, with r²SCAN+rVV10, the best at each charge that the defect held. A relaxation stops, often at its first step in the second functional, once it is predicted to gain under 4 meV more in the first or 8 meV in the second, and that gain is counted. One that runs out of steps may have up to 50 meV left. The size correction (after Kumagai and Oba) uses a static permittivity of 24 to 34 by axis. Of three sites it is on the one that is lowest at a charge of +1, by 0.04 and 0.05 eV in PBEsol. Its other charges were started only there, and on another site its levels may differ. Of the four sites that Se has, only three were calculated.", "Only the nearest neighbours are listed, so longer bonds may be left out.", "A shallow level's depth isn't the hybrid's own, since the model takes its mass and permittivity from the study in r²SCAN."], "caution": "The crystal's structure or ground state is in some doubt; see the notes after the results.", "structure": {"cell": {"a": 4.579, "b": 4.039, "c": 11.367, "beta": 90.19}, "sites": [["Sn", "1a", 0, 0, 0], ["Sn", "1a", 0.2706, 0, 0.4906], ["Sn", "1b", 0.4959, 0.5, 0.7297], ["Ge", "1b", 0.7556, 0.5, 0.2351], ["Se", "1a", 0.3972, 0, 0.2528], ["Se", "1a", 0.8991, 0, 0.7574], ["Se", "1b", 0.4025, 0.5, 0.9668], ["Se", "1b", 0.8691, 0.5, 0.4547]], "relaxed_in": "r²SCAN+rVV10", "starting_structure": "a calculated one from the Open Quantum Materials Database"}, "values": {"host_band_gap_eV": 0.95, "stable_charges": [1, 0], "transition_levels": [{"charges": "+1/0", "above_valence_band_eV": 0.95, "below_conduction_band_eV": 0.0, "kind": "shallow donor"}]}, "ground_state": {"method": "r²SCAN+rVV10", "program": "our DFT code", "energy_above_hull_meV_per_atom": 14, "magnetic_order": "none"}, "notes_on_the_results": {"notes": ["VASP then ran HSE06 on four of the defect's structures and on the perfect cell, with the atoms held. Those are the states that were stable in r²SCAN or might become so, and the hybrid hasn't tested any other charge. The valence-band top is the perfect cell's highest level, moved by r²SCAN's step from its k-point to the true top, and the gap of 0.9 eV is HSE06's by our DFT code. These values leave out spin–orbit coupling, which narrows the ground state's gap by 0.03 eV.", "As the Fermi level rises through the gap, the defect's charge goes from +1 to 0. (+1/0) is shallow: no deeper state of its electron was found, and a hydrogen-like model with a calculated band mass of 0.27 free-electron masses binds it by under 0.01 eV. No negative state was found to be stable in the gap (though the crossing (+1/−1) lies only 0.16 eV inside the conduction band).", "Counting from the valence-band top, the study from r²SCAN+rVV10's energies, in the same gap, has (+1/0) shallow, under 0.01 eV from the conduction-band bottom by a hydrogen-like model.", "At a charge of +1, it has 2 Sn at 2.20 to 2.31 Å, where Se had 3 Sn at 2.75 to 2.79 Å (of which 1 Sn is now 3.35 Å away), and lies 0.8 Å off the site.", "The remaining notes are on the crystal's structure and ground state.", "At its size, the gap in r²SCAN+rVV10 is typically 20 to 40% too narrow, by our tests, and can be under half the real one."], "on_the_method": {"known_error": "Twenty donors' levels were 0.13 eV from measured ones on average, but the eight deeper than 0.1 eV were 0.3 off and the worst 1.2."}}, "run_times": {"this_property": ["Our DFT code, r²SCAN single point, 2 runs (8 atoms): 15 s (50 k-points) and 37 s (192 k-points) on 4 vCPUs (AMD EPYC).", "Our DFT code, r²SCAN single point with band energies (8 atoms, 100 k-points, bands at 178 k-points): 15 s on 16 vCPUs (AMD EPYC).", "Our DFT code, r²SCAN single point with band energies, 2 runs (8 atoms, 100 k-points): 30 s (bands at 56 k-points) and 32 s (bands at 68 k-points) on 4 vCPUs (AMD EPYC).", "Our DFT code, HSE06 single point with band energies (8 atoms, 72 k-points, bands at 6 k-points): 3.5 min on 16 vCPUs (AMD EPYC).", "Our DFT code, r²SCAN single point with band energies (8 atoms, 96 k-points, bands at 4 k-points): 16 s on 4 vCPUs (AMD EPYC).", "Our DFT code, r²SCAN DFPT Γ-point phonons, permittivity and Born charges with their ground state (8 atoms, 100 k-points, 840-point k-mesh for the density and further k-points of its own for the field's response): 3.2 min on 16 vCPUs (AMD EPYC).", "pydefect, finite-size charge corrections, 19 runs: 2 to 4 s each on 4 vCPUs (AMD EPYC), summing to 45 s.", "Its runs, timed or not, include those on the perfect crystal, and the semilocal search for the defect's structures."]}}